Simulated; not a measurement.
{"formula": "PaOBr3", "space_group": "C2/m", "property": "electronic permittivity and Born charges", "method": {"name": "HSE06 perturbation theory, with the ions held, on the structure from r²SCAN+rVV10", "program": "dft", "known_error": "In our tests of HSE06 on 19 crystals without moments, the electronic permittivity was typically 2% from the measured one, and at worst 35% too low, but no tested crystal had Pa or a heavier actinide."}, "notes": ["The indices and the reflectance, at normal incidence, hold well below the gap and above the vibrations, and the polarisability is by Clausius and Mossotti's relation. A single permittivity is a mean over directions, and the single index and the reflectance follow from the mean electronic permittivity. The principal indices are listed lowest first, and the birefringence is their spread.", "Tensors have x along a and y in the plane of a and b, and a Born tensor is that of the atom at its site's listed position, with a row for each direction of the field. An element's sites are numbered in the structure's order.", "The structure's stability wasn't tested in HSE06.", "The values leave out spin–orbit coupling.", "The remaining notes are on the crystal's structure and ground state.", "Few compounds of Pa have been made, so a missing competing phase is likelier than usual.", "Where empty 5f levels set the gap, that in r²SCAN+rVV10 can be far narrower than a hybrid functional's, and we haven't tested it against measurement.", "With spin–orbit coupling a gap in r²SCAN+rVV10 is usually too narrow, so it needn't be nearer the real one than the gap without."], "caution": "The crystal's structure or ground state is in some doubt; see the notes after the results.", "values": {"electronic_permittivity": 3.87, "refractive_index": 1.97, "principal_refractive_indices": [1.875, 2.009, 2.016], "birefringence": 0.141, "reflectance_below_the_gap": 0.106, "electronic_polarisability_Å3_per_formula_unit": 16.8, "electronic_permittivity_tensor": [[4.04, 0, 0.11], [0, 4.04, 0], [0.11, 0, 3.54]], "born_charges_e": [{"site": "Pa", "mean": 5.72, "tensor": [[4.61, 0, 0.02], [0, 7.61, 0], [-0.01, 0, 4.94]]}, {"site": "O", "mean": -2.89, "tensor": [[-0.67, 0, 0.43], [0, -4.93, 0], [0.39, 0, -3.08]]}, {"site": "Br1", "mean": -0.86, "tensor": [[-1.83, 0, -0.35], [0, -0.33, 0], [-0.52, 0, -0.41]]}, {"site": "Br2", "mean": -0.86, "tensor": [[-1.93, 0, -0.22], [0, -0.33, 0], [-0.06, 0, -0.32]]}, {"site": "Br3", "mean": -1.11, "tensor": [[-0.19, 0, 0.12], [0, -2.01, 0], [0.2, 0, -1.13]]}]}, "structure": {"cell": {"a": 16.901, "b": 3.992, "c": 9.716, "beta": 118.69}, "sites": [["Pa", "4i", 0.2123, 0, 0.3144], ["O", "4i", 0.2704, 0, 0.585], ["Br", "4i", 0.0403, 0, 0.2492], ["Br", "4i", 0.3796, 0, 0.356], ["Br", "4i", 0.3332, 0, 0.935]], "relaxed_in": "r²SCAN+rVV10", "starting_structure": "a measured one from the Crystallography Open Database"}, "ground_state": {"method": "r²SCAN+rVV10", "program": "dft", "energy_above_hull_meV_per_atom": 0, "magnetic_order": "none"}, "notes_on_the_results": {"notes": ["The remaining notes are on the crystal's structure and ground state.", "The crystal's relaxation moved far from the starting structure."]}, "run_times": {"this_property": ["HSE06 single point (10 atoms, 24 k-points): 92 s on 16 vCPUs (AMD EPYC).", "HSE06 DFPT permittivity and Born charges with their ground state (10 atoms, 24 k-points, 48-point k-mesh for the field's response in a reduced basis, 320-point k-mesh for the sum of the electric susceptibility, 12-point k-mesh for the exact exchange in that response): 82 min on 32 vCPUs (Intel Xeon).", "Together these used 44 vCPU-hours."]}}